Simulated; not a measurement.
{"formula": "NiV2S5", "space_group": "Cmcm", "property": "one free layer's structure and bands, and the energy to peel it off the crystal", "method": {"name": "r²SCAN+rVV10", "program": "dft", "known_error": "Layers with moments or a Hubbard U are all but untested against measurement, and in our tests of r²SCAN+rVV10 on others its exfoliation energies lay within the wide scatter of measurements for three crystals and 35% under the one measurement for a fourth, and of gapless layers only graphene has been compared, whose work function it put 0.3 eV too low."}, "notes": ["The layer's values leave out spin–orbit coupling.", "The free layer keeps the order of spins that it has within the crystal, and no other was tried.", "r²SCAN can give a metal moments that the real one lacks, so the layer's may be false, and so may the bands that it has with them.", "The shortest contact between the crystal's layers is S–S.", "The layer was relaxed with about 14 Å of vacuum between its images, keeping its symmetry, and wasn't tested for distortions or unstable vibrations. Its cell is converged to about 0.3% by its stress, with any steps made between relaxations in fixed cells.", "The space group and the ground state are the bulk crystal's, as are the sizes of the errors in the later notes, though their warnings about the method hold for the layer too."], "caution": "Some of these results are doubtful; see the notes after them.", "values": {"exfoliation_energy_meV_per_Å2": 21.2, "exfoliation_energy_meV_per_atom": 62, "layer_band_gap_eV": 0.0, "layer_states_at_fermi_level_per_eV_per_atom": 0.16, "layer_band_overlap_eV": 0.05, "layer_work_function_eV": 5.82, "layer_magnetic_order": "antiferromagnetic", "layer_thickness_between_outermost_nuclei_Å": 4.04, "layer_strain_when_freed_percent": -0.2, "layer_spacing_in_the_crystal_Å": 6.02, "shortest_contact_between_layers_Å": 3.48}, "structure": {"free_layer": {"layer_group_in_its_standard_setting": "pmmn", "cell": {"a": 3.2, "b": 14.529, "gamma": 90.0}, "columns": ["element", "x", "y", "height_Å", "moment_within_its_sphere_μB"], "atoms": [["Ni", 0.75, 0.25, -0.717, 0.0], ["Ni", 0.25, 0.75, 0.717, 0.0], ["V", 0.25, 0.106, -0.375, 0.39], ["V", 0.25, 0.394, -0.375, -0.39], ["V", 0.75, 0.606, 0.375, -0.39], ["V", 0.75, 0.894, 0.375, 0.39], ["S", 0.75, 0.1325, -2.021, -0.04], ["S", 0.75, 0.3675, -2.021, 0.04], ["S", 0.25, 0.5504, -1.181, 0.03], ["S", 0.25, 0.9496, -1.181, -0.03], ["S", 0.75, 0.75, -0.759, 0.0], ["S", 0.25, 0.25, 0.759, 0.0], ["S", 0.75, 0.0504, 1.181, -0.03], ["S", 0.75, 0.4496, 1.181, 0.03], ["S", 0.25, 0.6325, 2.021, 0.04], ["S", 0.25, 0.8675, 2.021, -0.04]], "relaxed_in": "r²SCAN+rVV10"}, "bulk_crystal": {"cell": {"a": 3.205, "b": 12.038, "c": 14.561}, "sites": [["Ni", "4c", 0, 0.1908, 0.25], ["V", "8f", 0, 0.2812, 0.6071], ["S", "4c", 0, 0.8135, 0.25], ["S", "8f", 0, 0.0824, 0.1327], ["S", "8f", 0, 0.3466, 0.0498]], "relaxed_in": "r²SCAN+rVV10", "starting_structure": "a guess, made by putting other elements into another crystal's structure, and relaxing or resizing it with learned potentials"}}, "ground_state": {"method": "r²SCAN+rVV10", "program": "dft", "energy_above_hull_meV_per_atom": 103, "magnetic_order": "antiferromagnetic", "kind_of_order_is_decided_in_this_method": false}, "notes_on_the_results": {"notes": ["The layer's bands overlap only slightly, and the method makes gaps too narrow, so the real layer may have one.", "The remaining notes are on the crystal's structure and ground state.", "The magnetic order is undecided, since the lowest states are too close to rank with confidence. DFT often gives a metal weak moments that the real one lacks, so this one's may not be real.", "The ground state's bands, in r²SCAN+rVV10, touch or overlap only slightly, and that functional can close a real gap."]}, "run_times": {"this_property": ["r²SCAN+rVV10 single point, 11 runs (16 atoms, spin-polarised): from 1.7 min (68 k-points, cell with vacuum) to 10 min (748 k-points) on 16 vCPUs (AMD EPYC), summing to 60 min.", "r²SCAN+rVV10 relaxation in a fixed cell, 4 runs (16 atoms, 68 k-points, spin-polarised, cell with vacuum): from 3.3 min (4 steps) to 11 min (5 steps) on 16 vCPUs (AMD EPYC), summing to 24 min.", "r²SCAN+rVV10 single point with band energies, 2 runs (16 atoms, 68 k-points, spin-polarised, cell with vacuum): 66 s (bands at 37 k-points) and 2.7 min (bands at 111 k-points) on 16 vCPUs (AMD EPYC).", "Together these used 23 vCPU-hours."]}}